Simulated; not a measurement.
{"formula": "NaAgRuBr6", "space_group": "P-31c", "property": "magnetic ground state among collinear orders", "method": {"name": "r²SCAN+rVV10", "program": "dft", "known_error": "On insulators without a U in our tests, it told rightly whether a magnet has a net moment or is an antiferromagnet in 124 of 135, missed measured ordered moments by 0.4 μB on average, and gave an order to 9 of 22 that really have none. Its competing phases and elements may have used any of our builds. Put on one zero, their energies agreed within 0.13 meV per atom in nine of ten, but about one magnetic run in fifty ended in another state."}, "notes": ["The moments are spins alone, and a site's is that within a sphere whose radius is about 0.4 of its atom's shortest bond. That holds only a third to three quarters of a 4d or 5d ion's spin.", "Without a U, the gap in r²SCAN+rVV10 of a compound with moments on an open d shell can be several times too narrow."], "caution": "Some of these results are doubtful; see the notes after them.", "structure": {"cell": {"a": 6.848, "c": 11.809}, "sites": [["Na", "2c", "1/3", "2/3", 0.25], ["Ag", "2b", 0, 0, 0], ["Ru", "2d", "2/3", "1/3", 0.25], ["Br", "12i", 0.0385, 0.3687, 0.6261]], "relaxed_in": "r²SCAN+rVV10", "starting_structure": "a calculated one from the Alexandria database"}, "values": {"magnetic_order": "antiferromagnetic", "kind_of_order_is_decided_in_this_method": true, "net_moment_μB_per_formula_unit": 0.0, "site_moments_μB": {"Ru": [1.35, -1.35], "Br": [0.04, -0.04]}, "list_of_orders": [{"order": "spins opposed in 2/3 of the Ru–Ru pairs at 6.85 Å, all at 7.09 Å, half at 7.11 Å and half at 7.13 Å", "energy_meV_per_magnetic_atom": -3.3}, {"order": "spins opposed in none of the Ru–Ru pairs at 6.85 Å, all at 7.09 Å, all at 7.11 Å and all at 7.13 Å", "energy_meV_per_magnetic_atom": -2.4}, {"order": "spins opposed in 2/3 of the Ru–Ru pairs at 6.85 Å, none at 7.09 Å, all at 7.11 Å and all at 7.13 Å", "energy_meV_per_magnetic_atom": -0.3}, {"order": "parallel spins", "energy_meV_per_magnetic_atom": 0}, {"order": "the ground state's order (spins opposed in 2/3 of the Ru–Ru pairs at 6.85 Å, half at 7.09 Å, all at 7.11 Å and none at 7.13 Å)", "energy_meV_per_magnetic_atom": 4.0}]}, "ground_state": {"method": "r²SCAN+rVV10", "program": "dft", "energy_above_hull_meV_per_atom": 31}, "notes_on_the_results": {"notes": ["By their coarse meshes of k-points, the list's energies can be several meV off.", "Spins are opposed in 2/3 of the Ru–Ru pairs at 6.85 Å and in half at 7.11 Å. With its spins parallel, the net moment is 2.00 μB per formula unit, which counts the spin outside the spheres too.", "This is the lowest state found from 19 collinear starts. The list's distances and energies, per Ru, are from rougher runs with fewer k-points, on one structure close to the final one. With the two compared states relaxed and with the full k-points, this state lies 4.8 meV per Ru below parallel spins. The order that is lowest in the list has no final run to set against this one, so the pattern of the opposed spins is in doubt. The list leaves out further states, from +6.0 up.", "The starting structure's symmetry leaves electrons in a partly filled degenerate level, so strains that split it were tried too, and led to this state. Parallel spins weren't found with the same distortion, so the small difference between the two may hold more than a coupling of the spins.", "A distortion to a lower symmetry shifts atoms by up to 0.02 Å, which is averaged out in the structure that is given.", "The ground state leaves out spin–orbit coupling, which is strong on Ru, and can change or remove the moments, and with them the order and any gap."]}}